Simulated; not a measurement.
{"formula": "CuMoC2O4NH5", "space_group": "P-1", "property": "effective masses", "method": {"name": "r²SCAN without spin–orbit coupling or phonons, as the bare bands' conductivity masses, averaged over each edge's carriers at 300 K", "program": "The DFT code and BoltzTraP2 26.3.1", "known_error": "We have no test on magnets or on bands as narrow as its electrons' and holes', whose masses depend strongly on the functional, and whose real carriers often hop as small polarons."}, "notes": ["A carrier's mass is the harmonic mean over directions.", "The distance to the next band is the least at one k-point, among the states within 0.1 eV of the edge.", "The moments are held in their order, which a real crystal may have lost at 300 K. Another order, even of nearly the same energy, can halve or double a heavy mass.", "Values are capped at 50 mₑ. A heavier mass is only rough, and the interpolation's noise can make it far too light.", "The remaining notes are on the crystal's structure and ground state.", "r²SCAN binds monovalent Cu in oxides too weakly against divalent Cu and the metal, by about 0.1 eV for each Cu atom in our test against measurement. So it makes Cu₂O unstable against CuO and Cu, though the real one is stable.", "r²SCAN can choose the wrong magnetic order, or give one to a crystal that really has none."], "caution": "Some of these results are doubtful; see the notes after them.", "structure": {"cell": {"a": 5.589, "b": 6.809, "c": 9.21, "alpha": 100.68, "beta": 101.72, "gamma": 111.66}, "sites": [["N", "2i", 0.0539, 0.0123, 0.1629], ["H", "2i", 0.1103, 0.8849, 0.1636], ["H", "2i", 0.1968, 0.3165, 0.1155], ["H", "2i", 0.2772, 0.9334, 0.9318], ["H", "2i", 0.3603, 0.1943, 0.8979], ["H", "2i", 0.4477, 0.2281, 0.1833], ["Cu", "2i", 0.0642, 0.118, 0.3813], ["Mo", "2i", 0.1999, 0.6632, 0.3896], ["C", "2i", 0.2237, 0.0732, 0.9402], ["C", "2i", 0.2444, 0.1739, 0.1071], ["O", "2i", -0.0041, 0.6267, 0.6444], ["O", "2i", 0.0032, 0.8269, 0.4168], ["O", "2i", 0.2786, 0.6978, 0.2215], ["O", "2i", 0.5002, 0.761, 0.5374]], "relaxed_in": "r²SCAN", "starting_structure": "a measured one from the Crystallography Open Database"}, "values": {"electron_mass_mₑ": 20, "electron_masses_by_direction_mₑ": {"at 8° from c": 10, "at 18° from b": 24, "at 5° from the normal to the bc plane": "over 50"}, "electron_density_of_states_mass_mₑ": 11, "effective_density_of_conduction_states_at_300_K_per_cm3": 9.6e+20, "distance_to_the_next_conduction_band_of_its_spin_eV": 0.0, "hole_mass_mₑ": 17, "hole_masses_by_direction_mₑ": {"at 12° from c": 8.4, "at 16° from [1−10]": 31, "at 9° from [110]": 44}, "hole_density_of_states_mass_mₑ": 11, "effective_density_of_valence_states_at_300_K_per_cm3": 8.9e+20, "distance_to_the_next_valence_band_of_its_spin_eV": 0.0}, "ground_state": {"method": "r²SCAN", "program": "dft", "energy_above_hull_meV_per_atom": 150, "magnetic_order": "antiferromagnetic"}, "notes_on_the_results": {"notes": ["Electrons: 10.5 mₑ at 8° from c, 24.1 at 18° from b and 97 at 5° from the normal to the bc plane, with a harmonic mean of 20.4. Their density-of-states mass, with all bands and valleys, is 11.4 mₑ. At the edge's own wavevector, the next band of its spin lies 0.07 eV higher. Among the states within 0.1 eV of the edge, that vertical distance falls to zero.", "HSE06 puts a band edge in another valley, so the masses may differ from these.", "The gap of these bands, 1.58 eV, is well under HSE06's, 3.64, but HSE06 can overstate the gaps of such compounds, so either may be the nearer.", "The magnetic cell is twice as large as the crystal's primitive cell. That folds the bands, so the next band can be the same one, brought from another wavevector.", "The remaining notes are on the crystal's structure and ground state.", "Without a U, the gap in r²SCAN of a compound with moments on an open d shell can be several times too narrow."]}, "run_times": {"this_property": ["r²SCAN single point with band energies, 4 runs (56 atoms, 72 k-points, spin-polarised): from 58 s (bands at 50 k-points) to 4.0 min (bands at 320 k-points) on 16 vCPUs (AMD EPYC), summing to 11 min.", "BoltzTraP2, band interpolation and Boltzmann transport (56 atoms, 12 bands, 243 irreducible k-points): 4 s on 4 vCPUs (Intel Xeon).", "Together these used 3.0 vCPU-hours."]}}